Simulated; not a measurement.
{"formula": "RuInSn", "space_group": "P4/nmm", "property": "electric field gradients and quadrupole couplings", "method": {"name": "r²SCAN", "program": "dft", "known_error": "In our tests on 74 crystals, 83 quadrupole couplings of various elements lay typically 10% from the measured ones, and within 25% four times in five, though small ones can be far off."}, "notes": ["The gradients are for atoms at rest. Vzz is the tensor's principal value of largest size. A coupling is the size of eQVzz/h, for the isotope's tabulated quadrupole moment Q (Stone, IAEA, INDC(NDS)-0833, 2021).", "Spin–orbit coupling is left out, which can move the gradients at and beside In and Sn. In our tests it moved some heavy elements' by next to nothing, and Bi's in Bi₂Se₃ by over half."], "caution": "Some of these results are doubtful; see the notes after them.", "structure": {"origin_choice": 2, "cell": {"a": 4.474, "c": 6.12}, "sites": [["Ru", "2a", 0.75, 0.25, 0], ["In", "2c", 0.25, 0.25, 0.2755], ["Sn", "2c", 0.25, 0.25, 0.7452]], "relaxed_in": "r²SCAN", "starting_structure": "a calculated one from the Alexandria database"}, "values": {"sites": {"Ru": {"Vzz_1e21_V_per_m2": -0.27, "asymmetry": 0.0, "isotope": "101Ru", "quadrupole_coupling_size_MHz": 2.99, "highest_NQR_line_MHz": 0.896}, "In": {"Vzz_1e21_V_per_m2": -7.43, "asymmetry": 0.0, "Vzz_axis": "along c (towards a neighbouring Sn)", "isotope": "115In", "quadrupole_coupling_size_MHz": 139, "highest_NQR_line_MHz": 23.1}, "Sn": {"Vzz_1e21_V_per_m2": -8.29, "asymmetry": 0.0}}}, "ground_state": {"method": "r²SCAN", "program": "dft", "energy_above_hull_meV_per_atom": 36, "magnetic_order": "none"}, "notes_on_the_results": {"notes": ["By Löwdin's projections, In's p orbital along the axis of Vzz holds 0.72 electrons, and the two across it 0.63 each on average. These counts move charge from anions to cations, so they compare only between sites with like neighbours, and to about 0.03 electron. In our tests an imbalance of under 0.2 electron followed the gradient poorly.", "At Ru and Sn, a coarser mesh of k-points may change the gradient by up to a quarter, or by 0.04 × 10²¹ V/m² where it is small."]}, "run_times": {"this_property": ["r²SCAN single point with electric field gradients (6 atoms, 3,042 k-points): 10 s on 16 vCPUs (AMD EPYC).", "r²SCAN single point with electric field gradients (6 atoms, 1,536 k-points): 20 s on 4 vCPUs (AMD EPYC).", "r²SCAN single point (6 atoms, 720 k-points): 17 s on 4 vCPUs (AMD EPYC).", "Together these used 5.1 vCPU-minutes."]}}